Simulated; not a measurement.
{"formula": "KS3", "space_group": "P2_1/c", "property": "electric field gradients and quadrupole couplings", "method": {"name": "r²SCAN+rVV10", "program": "dft", "known_error": "In our tests on 74 crystals, 83 quadrupole couplings of various elements lay typically 10% from the measured ones, and within 25% four times in five, though small ones can be far off."}, "notes": ["The gradients are for atoms at rest. Vzz is the tensor's principal value of largest size. A coupling is the size of eQVzz/h, for the isotope's tabulated quadrupole moment Q (Stone, IAEA, INDC(NDS)-0833, 2021). A site's number counts its element's sites in the structure's order.", "The remaining notes are on the crystal's structure and ground state.", "The gap in r²SCAN+rVV10 is typically 20 to 30% too narrow, by our tests."], "structure": {"cell": {"a": 6.413, "b": 11.754, "c": 11.773, "beta": 106.44}, "sites": [["K", "4e", 0.2016, 0.1132, 0.4147], ["K", "4e", 0.2842, 0.6396, 0.4757], ["S", "4e", 0.0246, 0.0838, 0.838], ["S", "4e", 0.1121, 0.1816, 0.7168], ["S", "4e", 0.206, 0.1248, 0.0062], ["S", "4e", 0.2804, 0.6116, 0.0627], ["S", "4e", 0.431, 0.549, 0.2274], ["S", "4e", 0.4422, 0.1231, 0.7238]], "relaxed_in": "r²SCAN+rVV10", "starting_structure": "a calculated one from the Materials Project"}, "values": {"sites": {"K1": {"Vzz_1e21_V_per_m2": 1.8, "asymmetry": 0.06, "Vzz_axis": "at 82° to its shortest bond (to S)", "isotope": "39K", "quadrupole_coupling_size_MHz": 2.63, "highest_NQR_line_MHz": 1.32}, "K2": {"Vzz_1e21_V_per_m2": 1.8, "asymmetry": 0.16, "Vzz_axis": "at 88° to its shortest bond (to S)", "isotope": "39K", "quadrupole_coupling_size_MHz": 2.62, "highest_NQR_line_MHz": 1.32}, "S1": {"Vzz_1e21_V_per_m2": -23.8, "asymmetry": 0.7, "isotope": "33S", "quadrupole_coupling_size_MHz": 39.9, "highest_NQR_line_MHz": 21.5}, "S2": {"Vzz_1e21_V_per_m2": -25.0, "asymmetry": 0.55, "isotope": "33S", "quadrupole_coupling_size_MHz": 42.0, "highest_NQR_line_MHz": 22.0}, "S3": {"Vzz_1e21_V_per_m2": 27.8, "asymmetry": 0.09, "isotope": "33S", "quadrupole_coupling_size_MHz": 46.6, "highest_NQR_line_MHz": 23.4}, "S4": {"Vzz_1e21_V_per_m2": 27.5, "asymmetry": 0.11, "isotope": "33S", "quadrupole_coupling_size_MHz": 46.1, "highest_NQR_line_MHz": 23.1}, "S5": {"Vzz_1e21_V_per_m2": -23.4, "asymmetry": 0.7, "isotope": "33S", "quadrupole_coupling_size_MHz": 39.2, "highest_NQR_line_MHz": 21.2}, "S6": {"Vzz_1e21_V_per_m2": -25.9, "asymmetry": 0.56, "isotope": "33S", "quadrupole_coupling_size_MHz": 43.5, "highest_NQR_line_MHz": 22.9}}}, "ground_state": {"method": "r²SCAN+rVV10", "program": "dft", "energy_above_hull_meV_per_atom": 1, "magnetic_order": "none"}, "run_times": {"this_property": ["r²SCAN+rVV10 single point with electric field gradients (32 atoms, 48 k-points): 23 s on 16 vCPUs (AMD EPYC)."]}}